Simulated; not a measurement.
{"property": "adsorption energy", "adsorbate": "SF4", "adsorbate_name": "sulfur tetrafluoride", "adsorbate_formula": "F4S", "surface": "bare Ru(0001)", "series": ["Adsorption of fluorinating gases on bare Ru(0001), changing the gas", "Adsorption of compounds of S on bare Ru(0001), changing the ligands", "Adsorption of the compounds MF4 on bare Ru(0001), changing the central atom M", "Adsorption of SF4 on the close-packed faces of bare metals, changing the metal", "Adsorption of SF4 on the metals, nitrides and oxides that meet in selective deposition, changing the surface", "Adsorption of SF4 on Ru(0001), changing how the surface is ended"], "definition": "The energy of the slab with one adsorbate, less those of the relaxed clean slab and the free adsorbate, so that a negative one means binding. It has no zero-point, thermal or spin–orbit term.", "method": "Plane-wave PAW DFT, with a dipole correction and Gaussian smearing of 0.2 eV, extrapolated to none. r²SCAN+rVV10 relaxed the slabs at a cutoff of 570 eV with a shifted 2×2 mesh, and their energies are single points with a shifted 3×3 mesh. rev-vdW-DF2 and vdW-DF2 each relaxed the lowest structure and its references again, with no search of its own (so a looser form may be lower in it) and with the slab scaled to its own lattice, at 510 eV (570 for vdW-DF2). The free adsorbate is in a box, at Γ with 0.01 eV of smearing. The DFT code's cutoffs are the middle of a smooth edge, and its single points have its search for lower electronic states. The slab's runs have no spin.", "slab": "The slab was cut from the bulk crystal, with 4 atomic layers. The lowest 2 are held at the bulk's places. Its cell has 64 Ru, and one adsorbate on one side, which is 0.99 per nm².", "search": "The learned potential PET-MAD with D3 and another learned potential proposed poses from 208 starts and 48 further moves. DFT took a few steps in 11 trials, and went on to relax 3. The search was for the whole molecule, and didn't look for its reactions, whose products may lie much lower. Starts were put in contact, so a barrier may lie between the gas and a structure here.", "known_errors": "Against 16 measured energies of NH₃ and small organic molecules on Cu, Ag, Au and Pt, r²SCAN+rVV10 failed our check. It missed them by 0.22 eV on average (31% of their mean), always binding too strongly, and changes between like cases by 0.22 eV (42%). The other methods' errors in the energies were 11% in rev-vdW-DF2, 34% in vdW-DF2 and 55% in RPBE (4 cases). None of those adsorbates had F. Against the RPA on its own structures, on Cu, Ru, Mo and TiN, r²SCAN+rVV10 bound molecules more strongly by 0.42 eV on average (44%, in 38 cases), and atoms and radicals by 0.45 eV (12%, in 17). rev-vdW-DF2 did so by 21% and 13%. In 70 random cases, two searches that were at least as thorough as this one differed by over 0.05 eV in five (by up to 1.2 eV, or about 50%), and in a sixth only one of them found a minimum with the molecule whole. So a lower structure is missed in a few per cent or more. In 25 cases, 1.3 to 2 times the area moved the energy by 0.02 eV on average (1%), and 0.19 at most. On ten metallic faces two more held layers moved CO's and O's energies by 0.06 eV on average (2%), and by 0.13 at most.", "adsorption_energy_eV": {"r²SCAN+rVV10": -1.68, "rev-vdW-DF2": null, "vdW-DF2": null}, "why_null": {"rev-vdW-DF2": "It didn't keep this form in that functional. It is split into F2S (bonded to the surface's Ru) and 2 × F (bonded to the surface's Ru). Within the adsorbate 2 S–F bonds opened.", "vdW-DF2": "It didn't keep this form in that functional. It is split into S (bonded to the surface's Ru) and 4 × F (bonded to the surface's Ru). Within the adsorbate 4 S–F bonds opened."}, "lower_product_from_another_start": {"about": "So in r²SCAN+rVV10 the whole adsorbate is at best metastable. The barrier to this wasn't calculated and may be high, and other products may lie lower.", "binding": "It is split into F3S (bonded to the surface's Ru) and F (bonded to the surface's Ru). Within the adsorbate 1 S–F bond opened.", "energy_from_the_same_zero_eV": {"r²SCAN+rVV10": -2.24, "rev-vdW-DF2": -1.88, "vdW-DF2": null}, "why_null": {"vdW-DF2": "It didn't keep this form in that functional. It is split into F2S (bonded to the surface's Ru) and 2 × F (bonded to the surface's Ru). Within the adsorbate 2 S–F bonds opened."}}, "log10_of_the_desorption_rate_per_s": {"about": "Only an estimate, which takes the binding energy for the barrier. Its prefactor of 1e16 per second is assumed, and could be off by two or three powers of ten. Each 0.1 eV of error in the energy is about another, and r²SCAN+rVV10 mostly binds too strongly, so the true rate is probably higher. A reaction may come first.", "150 °C": {"r²SCAN+rVV10": -4}, "300 °C": {"r²SCAN+rVV10": 1}}, "in_r²SCAN+rVV10": {"geometry": {"about": "A bond here is a distance within 0.4 Å of the sum of two covalent radii, or 0.3 Å with H.", "binding": "Its S is bonded to 2 Ru of the surface; 2 of its F are each bonded to 1 Ru of the surface.", "bonds_to_the_surface": {"adsorbate S (which had bonds to 4 F) to surface Ru": {"ang": [2.36, 2.36], "bond_index_ICOBI": [0.47, 0.47]}, "adsorbate F (which had bonds to 1 S) to surface Ru": {"ang": [2.18, 2.21], "bond_index_ICOBI": [0.18, 0.17]}}, "height_of_its_lowest_S_over_the_outermost_Ru_ang": 1.96, "its_most_changed_bonds_free_and_adsorbed_ang": {"S–F": [[1.663, 1.845], [1.662, 1.825], [1.562, 1.635], [1.562, 1.635]]}, "largest_move_in_the_slab_but_for_H_ang": {"Ru": 0.04}, "shortest_distance_to_its_periodic_images_ang": 7.83}, "parts_of_the_energy_eV": {"straining_the_slab": 0.07, "straining_the_adsorbate": 1.05, "joining_the_two_in_those_shapes": -2.8}, "rVV10's_term_within_the_whole_eV": -0.42, "bader_charges_e": {"net_on_the_adsorbate's_atoms": -0.8, "at_its_closest_bonds_before_and_after": {"adsorbate S (which had bonds to 4 F)": [2.69, 1.71], "adsorbate F (which had bonds to 1 S)": [-0.66, -0.61], "surface Ru": [-0.06, 0.03]}}, "dipole_of_the_free_adsorbate_debye": 0.59, "work_function_clean_and_covered_eV": [5.15, 5.72], "d_band_centre_of_the_clean_site_from_the_fermi_level_eV": {"Ru": -1.59}, "vibrations": {"about": "Harmonic and unscaled. The slab is fixed but for atoms bonded to the adsorbate (unless 6.5 or more times as heavy as their partner), so some modes are partly the slab's. The zero-point change is with all of it fixed. The adsorbed list has only modes with over 12% of their kinetic energy on the adsorbate. Modes against the surface are rough, and those under 100 cm⁻¹ aren't listed.", "free_per_cm": [860, 828, 718, 537, 518, 509, 451, 339, 217], "adsorbed_per_cm": [675, 550, 503, 502, 377, 327, 303, 292, 281, 218, 212, 198, 170, 151, 143, 129, 112], "change_of_zero_point_energy_on_adsorption_eV": -0.03}, "structure": {"about": "In Å, from the slab's nearest atom, with z along the outward normal.", "cell_ang": [[10.788, 0.0, 0.0], [-5.394, 9.343, 0.0], [0.0, 0.0, 27.0]], "adsorbate": ["S 0.00 -2.38 1.95", "F -1.11 -2.36 3.15", "F 1.12 -2.37 3.15", "F 0.01 -0.54 2.12", "F 0.00 -4.19 2.14"], "nearest_atoms_of_the_slab": ["Ru 0.00 0.00 0.00", "Ru 0.00 -4.71 -0.01", "Ru 1.36 -2.36 0.02", "Ru -1.36 -2.36 0.02", "Ru 2.72 -0.01 -0.02", "Ru -2.72 -0.01 -0.02", "Ru -2.72 -4.70 -0.02", "Ru 2.72 -4.69 -0.02", "Ru 1.36 2.34 -0.02", "Ru -1.36 2.33 -0.02", "Ru -1.36 -7.05 -0.02", "Ru 1.36 -7.05 -0.02"]}}, "orbital_levels_from_the_vacuum_eV": {"about": "An empty level within 1.2 eV of the vacuum is left out.", "r²SCAN+rVV10": {"free_adsorbate": {"highest_filled": -8.72, "lowest_empty": -3.04}}}, "runs_below": "They are those on the slab with its adsorbate, and any that ran out of memory. The references' had like inputs, and are left out with their warnings. The first steps were stopped after six on purpose, which the DFT code can call a failure.", "run_times": ["relaxations with a learned potential, and not DFT (69 atoms): 26 s on one shared H100.", "search for poses with the learned potential PET-MAD-S 1.6.0 and D3 (69 atoms): 604 s on 16 vCPUs (Intel Xeon).", "r²SCAN+rVV10 first steps from several poses in the DFT code, 4 runs (69 atoms): 135 to 907 s each on 8 vCPUs (AMD EPYC).", "r²SCAN+rVV10 relaxation, 2 runs (69 atoms): 143 to 208 s each on 8 vCPUs (AMD EPYC, Intel Xeon).", "r²SCAN+rVV10 forces at displaced structures, for vibrations, in the DFT code (69 atoms): 3,555 s on 8 vCPUs (AMD EPYC).", "r²SCAN+rVV10 single point, 2 runs (69 atoms): 243 to 549 s each on 8 vCPUs (AMD EPYC).", "rev-vdW-DF2 relaxation, 2 runs (69 atoms): 238 to 681 s each on 8 vCPUs (AMD EPYC).", "rev-vdW-DF2 single point, 2 runs (69 atoms): 119 to 179 s each on 8 vCPUs (AMD EPYC, Intel Xeon).", "vdW-DF2 relaxation, 2 runs (69 atoms): 503 to 925 s each on 8 vCPUs (AMD EPYC).", "vdW-DF2 single point, 2 runs (69 atoms): 134 to 270 s each on 8 vCPUs (AMD EPYC, Intel Xeon)."]}